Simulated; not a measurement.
{"formula": "Rb5CuO2Te", "space_group": "P4/mmm", "property": "phonon spectrum", "method": {"name": "harmonic phonons by finite displacements in r²SCAN+rVV10", "program": "The DFT code for the forces and phonopy 4.13 for the interpolation, with our own scripts for the force constants and sums", "known_error": "In our tests of r²SCAN on insulators without moments, the highest optical frequency at Γ, without any longitudinal shift, was typically 1.3% from the measured one (91 crystals) and the entropy at 298 K 1.2% (62), with nine in ten within about 6 and 4%, but one soft polar mode was 30% too low."}, "notes": ["The force constants are from frozen waves at 6 distinct wavevectors, on a superlattice that is at least 11 Å across.", "The LO–TO splitting is from Born charges and ε∞ found by perturbation theory with r²SCAN.", "The optical frequencies at Γ are without the shift of the longitudinal modes.", "The sums over the modes are given whether or not the crystal survives to each temperature, and leave out anharmonicity and thermal expansion.", "An instability between the calculated wavevectors could be missed, as could a weak one to a uniform strain.", "The Debye temperature is that of a Debye spectrum with the same mean frequency, and can lie far from the usual one, which rests on the sound waves.", "The dispersion's lines are in the reciprocal axes of the conventional cell, and run from Γ up to the wave that doubles the primitive cell. A point with * is interpolated, which is least sure for the lowest branches, and can make a real mode imaginary. At ζ = 0 the longitudinal modes have their shift for that direction.", "The values leave out spin–orbit coupling.", "The remaining notes are on the crystal's structure and ground state.", "r²SCAN+rVV10 puts Cu's and Ag's filled d levels too high, so such a compound's gap is typically 0.6 to 1.1 eV too narrow, and can close."], "values": {"has_imaginary_modes": false, "highest_frequency_cm-1": 673, "optical_frequencies_at_gamma_cm-1": [48, 48, 51, 51, 54, 68, 68, 68, 81, 81, 84, 84, 86, 87, 92, 112, 126, 126, 183, 183, 251, 251, 612, 628], "highest_longitudinal_frequency_at_gamma_cm-1": 667, "frequencies_at_zone_boundary_cm-1": {"Z": [18, 18, 40, 40, 46, 52, 52, 58, 62, 64, 70, 70, 74, 74, 90, 90, 102, 111, 125, 125, 143, 183, 183, 251, 251, 605, 673], "X": [36, 39, 41, 44, 47, 59, 62, 64, 71, 72, 74, 79, 81, 81, 83, 85, 89, 116, 124, 125, 129, 186, 227, 253, 285, 608, 624], "A": [38, 38, 42, 42, 57, 65, 65, 66, 66, 80, 81, 84, 84, 85, 86, 91, 108, 122, 122, 123, 133, 229, 229, 282, 282, 599, 635], "R": [39, 40, 42, 45, 48, 54, 61, 65, 66, 70, 79, 80, 82, 85, 86, 86, 103, 120, 124, 124, 124, 185, 236, 253, 280, 601, 639], "M": [41, 43, 44, 44, 53, 57, 57, 64, 64, 71, 84, 86, 86, 86, 87, 87, 89, 122, 122, 127, 134, 230, 230, 281, 281, 608, 620]}, "dispersion_cm-1": {"(ζ, 0, 0)": {"ζ = 0": [0, 0, 0, 48, 48, 51, 51, 54, 68, 68, 68, 81, 81, 84, 85, 87, 92, 99, 112, 126, 144, 183, 183, 251, 270, 612, 628], "ζ = 1/4*": [19, 22, 43, 48, 52, 52, 53, 57, 69, 70, 76, 78, 82, 82, 88, 89, 90, 99, 117, 126, 140, 185, 205, 252, 278, 610, 626], "ζ = 1/2": [36, 39, 41, 44, 47, 59, 62, 64, 71, 72, 74, 79, 81, 81, 83, 85, 89, 116, 124, 125, 129, 186, 227, 253, 285, 608, 624]}, "(ζ, ζ, 0)": {"ζ = 0": [0, 0, 0, 48, 48, 51, 51, 54, 68, 68, 68, 81, 81, 84, 85, 87, 92, 99, 112, 126, 144, 183, 183, 251, 270, 612, 628], "ζ = 1/4*": [28, 35, 48, 49, 50, 55, 59, 62, 63, 72, 79, 80, 86, 86, 88, 90, 90, 102, 121, 122, 140, 205, 208, 265, 275, 609, 624], "ζ = 1/2": [41, 43, 44, 44, 53, 57, 57, 64, 64, 71, 84, 86, 86, 86, 87, 87, 89, 122, 122, 127, 134, 230, 230, 281, 281, 608, 620]}, "(0, 0, ζ)": {"ζ = 0": [0, 0, 0, 48, 48, 51, 51, 54, 68, 68, 68, 81, 81, 84, 84, 86, 87, 100, 126, 126, 149, 183, 183, 251, 251, 612, 667], "ζ = 1/4*": [12, 12, 30, 44, 44, 52, 52, 56, 66, 68, 68, 73, 77, 77, 88, 88, 100, 102, 125, 125, 146, 183, 183, 251, 251, 608, 670], "ζ = 1/2": [18, 18, 40, 40, 46, 52, 52, 58, 62, 64, 70, 70, 74, 74, 90, 90, 102, 111, 125, 125, 143, 183, 183, 251, 251, 605, 673]}}, "density_of_states": {"bin_width_cm-1": 40, "percent_of_modes": [7, 35, 26, 10, 3, 5, 6, 1, 0, 0, 0, 0, 0, 0, 0, 6, 1]}, "mean_frequency_cm-1": 141, "mean_frequency_by_element_cm-1": {"Rb": 74, "Cu": 174, "O": 328, "Te": 68}, "debye_temperature_of_the_mean_frequency_K": 270, "widest_gap_cm-1": 314, "branch_groups": [{"branches": 21, "range_cm-1": [0, 149], "kinetic_energy_percent": {"Rb": 71, "Te": 14, "Cu": 12}}, {"branches": 2, "range_cm-1": [183, 236], "kinetic_energy_percent": {"O": 93}}, {"branches": 2, "range_cm-1": [251, 285], "kinetic_energy_percent": {"O": 90}}, {"branches": 1, "range_cm-1": [599, 612], "kinetic_energy_percent": {"O": 99}}, {"branches": 1, "range_cm-1": [620, 673], "kinetic_energy_percent": {"O": 69, "Cu": 31}}], "zero_point_energy_meV_per_atom": 26.2, "vibrational_free_energy_meV_per_atom": {"50 K": 24, "100 K": 16, "200 K": -13, "298 K": -54, "600 K": -221, "1000 K": -502}, "vibrational_entropy_J_per_K_mol_atoms": {"50 K": 9.4, "100 K": 20.7, "200 K": 35.1, "298 K": 44.2, "600 K": 61.0, "1000 K": 73.6}, "isochoric_heat_capacity_J_per_K_mol_atoms": {"50 K": 13.3, "100 K": 18.9, "200 K": 22.2, "298 K": 23.4, "600 K": 24.5, "1000 K": 24.8}, "isochoric_specific_heat_at_298_K_J_per_g_K": 0.323, "mean_on_site_force_constant_N_per_m": {"Rb": 32, "Cu": 216, "O": 135, "Te": 39}, "rms_displacement_along_one_axis_at_298_K_Å": {"Rb": 0.166, "Cu": 0.123, "O": 0.139, "Te": 0.148}, "rms_displacement_along_one_axis_at_0_K_Å": {"Rb": 0.056, "Cu": 0.049, "O": 0.069, "Te": 0.048}, "rms_displacement_by_axis_at_298_K_Å": {"Rb": {"c": 0.17, "perpendicular to c": 0.164}, "Cu": {"c": 0.121, "perpendicular to c": 0.124}, "O": {"c": 0.125, "perpendicular to c": 0.145}, "Te": {"c": 0.152, "perpendicular to c": 0.145}}}, "structure": {"cell": {"a": 5.614, "c": 9.153}, "sites": [["Rb", "1a", 0, 0, 0], ["Rb", "4i", 0, 0.5, 0.2701], ["Cu", "1b", 0, 0, 0.5], ["O", "2g", 0, 0, 0.3052], ["Te", "1c", 0.5, 0.5, 0]], "relaxed_in": "r²SCAN+rVV10", "starting_structure": "a calculated one from the Alexandria database"}, "ground_state": {"method": "r²SCAN+rVV10", "program": "dft", "energy_above_hull_meV_per_atom": 0, "magnetic_order": "none"}, "notes_on_the_results": {"notes": ["The zone's boundary is listed only where a wave doubles the cell. The softest mode there has 69% of its kinetic energy on Rb and 27% on Te, and moves the atoms mostly perpendicular to c. Te moves furthest."]}, "run_times": {"this_property": ["r²SCAN+rVV10 single point (9 atoms, 128 k-points): 18 s on 4 vCPUs (Intel Xeon).", "r²SCAN+rVV10 single point, 31 runs: from 8 s (9 atoms, 128 k-points) to 44 s (18 atoms, 64 k-points) on 16 vCPUs, summing to 14 min.", "r²SCAN DFPT permittivity and Born charges with their ground state (9 atoms, 72 k-points, further k-points of its own for the field's response): 26 s on 16 vCPUs (Intel Xeon).", "phonopy, phonon spectrum and thermal properties from given force constants (9 atoms): 1 s on 4 vCPUs (AMD EPYC).", "phonopy, phonon density of states from given force constants (9 atoms): 2 s on 4 vCPUs (AMD EPYC).", "phonopy, phonon dispersion from given force constants (9 atoms): 2 s on 4 vCPUs (AMD EPYC).", "Together these used 4.0 vCPU-hours."]}}